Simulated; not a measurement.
{"formula": "CaPd5Bi2", "space_group": "Immm", "property": "optical response and colour of a metal", "method": {"name": "r²SCAN", "program": "dft", "known_error": "In our tests on 21 metals, its reflectance near 633 nm missed the measured one by 4 percentage points in the median, but by 19 to 28 in copper, TiN and AuAl₂, and in an earlier test by 38 in VN."}, "notes": ["The spectrum is that of independent particles, without local fields or spin–orbit coupling. The free electrons' damping isn't calculated, but taken as 0.1 eV. The transitions between bands are smeared by 0.1 eV, and their lifetimes, which would smooth peaks and dips, are left out.", "A reflectance is a flat surface's at normal incidence, and the colour is that of its mirror reflection in daylight. They and ε are means over polarisations. The film is free-standing and has that mean ε, and the sunlight is AM1.5G. The sphere is far smaller than the wavelength, and a value for a range is a mean over photon energy.", "The lowest plasmon is taken as the first energy at which ε₁ rises through zero with an ε₂ under 2, or under 5 if that zero is sharp. The strongest peak of energy loss can lie far higher. Over 8 eV ε₁ often grazes zero, so the plasmon can be many eV wide, and another zero could have counted. Its energy hasn't been tested against measurement."], "structure": {"cell": {"a": 4.327, "b": 5.825, "c": 12.796}, "sites": [["Ca", "2a", 0, 0, 0], ["Pd", "2d", 0.5, 0, 0.5], ["Pd", "8l", 0, 0.2382, 0.3904], ["Bi", "4j", 0.5, 0, 0.2864]], "relaxed_in": "r²SCAN", "starting_structure": "a calculated one from the Alexandria database"}, "values": {"unscreened_plasma_energy_of_free_electrons_eV": 3.81, "least_unscreened_plasma_energy_over_polarisations_eV": 3.08, "polarisation_of_plasmon_and_onset": "along a", "lowest_plasmon_eV": 8.54, "interband_onset_eV": null, "reflectance_percent": {"450 nm": 51, "550 nm": 54, "633 nm": 58, "650 nm": 59}, "permittivity_at_633_nm": {"ε1": -4.5, "ε2": 17}, "interband_ε2": {"0.5 eV": 66, "0.75 eV": 55, "1 eV": 35, "1.25 eV": 27, "1.5 eV": 21, "2 eV": 16, "3 eV": 11, "5 eV": 6.8}, "plasmonic_quality_−ε1/ε2_at_633_nm": 0.27, "colour_CIELAB": {"L*": 79, "a*": 1, "b*": 4, "C*": 4}, "sunlight_absorbed_by_an_opaque_piece_percent": 41, "daylight_through_a_10_nm_film_percent": 29, "width_of_hyperbolic_range_eV": 0.0, "absorption_of_a_small_sphere_in_water_um2_per_um3": {"400 to 700 nm": 19, "700 to 1350 nm": 5.7}, "mean_interband_ε2_from_800_to_2500_nm": 39}, "ground_state": {"method": "r²SCAN", "program": "dft", "energy_above_hull_meV_per_atom": 48, "magnetic_order": "none"}, "notes_on_the_results": {"notes": ["The free electrons' plasma energy is 3.81 eV (4.3 along a, 3.1 along b and 4.0 along c). The plasmon is given for light polarised along a, where the crystal conducts best. That polarisation's ε₁ first rises through zero at 1.44 eV, but with an ε₂ of 16 that is too damped to count as a plasmon. The lowest zero that is sharp, or has little loss, is the plasmon at 8.54 eV.", "For light polarised along a, the ε₂ of the transitions between bands is already over 1 at 0.3 eV, the lowest energy that is looked at, so no onset is given. A clear window, in which it stays under 1 just above the plasmon, is looked for only where the plasmon lies under 5 eV.", "At 633 nm, by axis, ε is −2.2 + 16i along a, 3.8 + 18i along b and −15 + 16i along c. Depending on the polarisation, it reflects 53% along a, 49% along b and 72% along c, a contrast of 23 points.", "The absorption of a small sphere of it in water has no strong, clear peak between 0.5 and 5 eV, but rises to 71 μm² per μm³ by 5 eV. The sphere's plasmon needs ε₁ near −3.5 and a small ε₂.", "From 1.11 eV to 3.05 eV, ε₁ is negative for one polarisation and positive for another, and that is the widest of several such stretches. But to count as hyperbolic it has to be larger in size than ε₂ in both, and no such range is 0.05 eV wide. Within that stretch it comes nearest at 1.68 eV, where ε is 0.09 + 21i along a, 6.0 + 16i along b and −19 + 25i along c."]}, "run_times": {"this_property": ["r²SCAN single point with independent-particle optics (8 atoms, 432 k-points, 143 bands, k·p interpolation between the k-points): 2.2 min on 4 vCPUs (AMD EPYC)."]}}